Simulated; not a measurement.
{"formula": "Zr4VZn3", "space_group": "P4/mmm", "property": "altermagnetism and spin splitting", "method": {"name": "r²SCAN", "program": "dft", "known_error": "Its classing of a given order agreed with a second analysis for all 137 antiferromagnets in our tests, so it is as sure as the calculated order and structure."}, "notes": ["In the calculated order, spins are opposed in all of the V–V pairs at 3.35 Å and in none at 4.73 Å. The real crystal's pattern can be another.", "The remaining notes are on the crystal's structure and ground state.", "r²SCAN can give a metal moments that are too large, or that the real one lacks, and can choose the wrong order."], "values": {"is_altermagnet": false, "largest_spin_moment_within_a_sphere_μB": 2.37}, "structure": {"cell": {"a": 3.346, "c": 13.336}, "sites": [["Zr", "2g", 0, 0, 0.1277], ["Zr", "2g", 0, 0, 0.3762], ["V", "1c", 0.5, 0.5, 0], ["Zn", "1d", 0.5, 0.5, 0.5], ["Zn", "2h", 0.5, 0.5, 0.2517]], "relaxed_in": "r²SCAN", "starting_structure": "a calculated one from the Alexandria database"}, "ground_state": {"method": "r²SCAN", "program": "dft", "energy_above_hull_meV_per_atom": 0, "magnetic_order": "antiferromagnetic"}, "notes_on_the_results": {"notes": ["It isn't an altermagnet, since a translation takes one spin's atoms to the other's, which makes the two spins' bands the same at every k-point. None of the orders that were searched is one."]}}